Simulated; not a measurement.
{"formula": "C11H16Cl2N2O2Zn", "space_group": "P-1", "property": "effective masses", "method": {"name": "r²SCAN+rVV10 without spin–orbit coupling or phonons, as the bare bands' conductivity masses, averaged over each edge's carriers at 300 K", "program": "The DFT code and BoltzTraP2 26.3.1"}, "notes": ["A carrier's mass is the harmonic mean over directions.", "The distance to the next band is the least at one k-point, among the states within 0.1 eV of the edge.", "Values are capped at 50 mₑ. A heavier mass is only rough, and the interpolation's noise can make it far too light.", "Coordinates of k are in the reciprocal axes of the conventional cell.", "The remaining notes are on the crystal's structure and ground state.", "In a crystal of molecules, the gap in r²SCAN+rVV10 was typically 35 to 45% narrower than by G₀W₀ in our tests."], "structure": {"cell": {"a": 7.26, "b": 8.237, "c": 11.378, "alpha": 89.73, "beta": 93.17, "gamma": 108.71}, "sites": [["N", "2i", 0.1431, 0.3345, 0.3088], ["N", "2i", 0.1968, 0.7146, 0.8696], ["H", "2i", 0.0687, 0.8514, 0.6047], ["H", "2i", 0.031, 0.1247, 0.6038], ["H", "2i", 0.0631, 0.6358, 0.8943], ["H", "2i", 0.127, 0.6621, 0.634], ["H", "2i", 0.1036, 0.7033, 0.1467], ["H", "2i", 0.1089, 0.9257, 0.8202], ["H", "2i", 0.1194, 0.3787, 0.7305], ["H", "2i", 0.1422, 0.5277, 0.4206], ["H", "2i", 0.2712, 0.6395, 0.8321], ["H", "2i", 0.2558, 0.8979, 0.0055], ["H", "2i", 0.2862, 0.0582, 0.4884], ["H", "2i", 0.3233, 0.9161, 0.7573], ["H", "2i", 0.361, 0.5676, 0.0364], ["H", "2i", 0.4328, 0.7407, 0.139], ["H", "2i", 0.3753, 0.7537, 0.4867], ["H", "2i", 0.4641, 0.8662, 0.9461], ["Zn", "2i", 0.2832, 0.2325, 0.2004], ["C", "2i", 0.0607, 0.7521, 0.6703], ["C", "2i", 0.1763, 0.8405, 0.7796], ["C", "2i", 0.1816, 0.2075, 0.6095], ["C", "2i", 0.2301, 0.3513, 0.6813], ["C", "2i", 0.2301, 0.4763, 0.3651], ["C", "2i", 0.3181, 0.8022, 0.9751], ["C", "2i", 0.3226, 0.6754, 0.0704], ["C", "2i", 0.3231, 0.1681, 0.5474], ["C", "2i", 0.4231, 0.4639, 0.696], ["C", "2i", 0.4317, 0.5771, 0.3667], ["C", "2i", 0.5126, 0.2752, 0.5604], ["O", "2i", 0.1355, 0.6059, 0.117], ["O", "2i", 0.4595, 0.5981, 0.7654], ["Cl", "2i", 0.1944, 0.227, 0.0089], ["Cl", "2i", 0.2802, 0.9707, 0.2588]], "relaxed_in": "r²SCAN+rVV10", "starting_structure": "a measured one from the Crystallography Open Database"}, "values": {"electron_mass_mₑ": 12, "electron_masses_by_direction_mₑ": {"at 2° from [110]": 4.2, "at 6° from [1−10]": "over 50", "normal to the ab plane": "over 50"}, "electron_density_of_states_mass_mₑ": 11, "effective_density_of_conduction_states_at_300_K_per_cm3": 9.1e+20, "conduction_bottom_at": "zone-boundary point k = (0, 0.5, −0.5)", "distance_to_the_next_conduction_band_eV": 0.0, "hole_mass_mₑ": 6.6, "hole_masses_by_direction_mₑ": {"at 4° from [110]": 3.0, "at 4° from the normal to the ab plane": 9.8, "at 8° from [1−10]": "over 50"}, "hole_density_of_states_mass_mₑ": 6.8, "effective_density_of_valence_states_at_300_K_per_cm3": 4.4e+20, "valence_top_at": "zone-boundary point k = (0.5, 0, −0.5)", "distance_to_the_next_valence_band_eV": 0.04}, "ground_state": {"method": "r²SCAN+rVV10", "program": "dft", "energy_above_hull_meV_per_atom": 166, "magnetic_order": "none"}, "notes_on_the_results": {"notes": ["Electrons, whose edge lies at the zone-boundary point k = (0, 0.5, −0.5): 4.23 mₑ at 2° from [110], 56 at 6° from [1−10] and 300 normal to the ab plane, with a harmonic mean of 11.7. Their density-of-states mass, with all bands and valleys, is 10.9 mₑ. At the edge's own wavevector, the next band lies 0.04 eV higher. Among the states within 0.1 eV of the edge, that vertical distance falls to zero.", "Holes, whose edge lies at the zone-boundary point k = (0.5, 0, −0.5): 2.95 mₑ at 4° from [110], 9.85 at 4° from the normal to the ab plane and 91 at 8° from [1−10], with a harmonic mean of 6.64. Their density-of-states mass, with all bands and valleys, is 6.75 mₑ. At the edge's own wavevector, the next band lies 0.17 eV lower. Among the states within 0.1 eV of the edge, that vertical distance falls to about 0.04 eV.", "The remaining notes are on the crystal's structure and ground state.", "Its volume ends 6% smaller than in the measured structure from which it began. The calculation leaves out thermal and zero-point expansion."], "on_the_method": {"known_error": "We have no test on crystals of molecules or on bands as narrow as its electrons' and holes', whose masses depend strongly on the functional, and whose real carriers often hop as small polarons."}}, "run_times": {"this_property": ["r²SCAN+rVV10 single point with band energies, 4 runs (68 atoms, 18 k-points): from 34 s (bands at 46 k-points) to 98 s (bands at 320 k-points) on 16 vCPUs, summing to 4.5 min.", "BoltzTraP2, band interpolation and Boltzmann transport (68 atoms, 4 bands, 297 irreducible k-points): 2 s on 4 vCPUs (Intel Xeon).", "Together these used 72 vCPU-minutes."]}}